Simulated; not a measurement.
{"formula": "Ta2O5", "space_group": "C2/c", "property": "a dopant's or impurity's charge states, levels and formation energy", "of": {"defect": "interstitial K"}, "series": ["Guests between the atoms in Ta2O5 (C2/c)", "K between the atoms in different crystals"], "results": {"r²SCAN": {"method": {"name": "r²SCAN supercell at one k-point, searched from several starting structures in PBEsol, corrected for its size, and set against HSE06's band edges, with the energies of the states that are stable or nearly so from a larger supercell of 168 atoms", "program": "VASP 6.6.1 for the supercells and the alignment of the band edges, and our DFT code for the host's permittivities, gap in HSE06 and competing phases, with our own scripts for the search, the relaxations and the size correction", "known_error": "As it's run here, against 10 measured levels of interstitials (all in Si or Ge), this method was 0.08 eV off on average, or 7% of the gap (18% at worst), where guessing mid-gap is 27% off. Any that it didn't find in the gap (2) count as at its edge. That passed our mark. The tests of the method as it's run here weren't blind: the calculation, and our rules for which values count, were refined after results on those cases had been seen, though nothing was fitted to them. Formation energies were checked only for 8 interstitial 3d metals in Si, and were 0.43 eV (16%) from measured ones on average, and mostly too low.", "formation_energies": "They are VASP's, all lowered by 0.06 eV, which is our DFT code's difference from it on single points at a charge of +1, each with its own elements. That is because VASP's PAW files here are lighter."}, "values": {"host_band_gap_in_HSE06_eV": 4.74, "stable_charges": [1, 0], "transition_levels": [{"charges": "+1/0", "above_valence_band_eV": 4.71, "below_conduction_band_eV": 0.04, "kind": "probably a shallow donor"}], "formation_energy_with_fermi_level_at_valence_band_top_eV": {"+1": -0.26, "0": 4.45}, "formation_energy_with_fermi_level_in_mid_gap_eV": 2.11, "growth_for_these_energies": {"favours_the_defect": "most", "chemical_potentials_from_elements_at_0_K_eV": {"K": -2.1}, "in_equilibrium_with": ["solid K₂Ta₁₅O₃₂ from the Materials Project", "solid KTa₅O₁₃ from the Materials Project"]}, "unpaired_electrons": {"+1": 0, "0": 1}}, "bader_charges": {"method": "Bader's partition of r²SCAN's density in our DFT code, on VASP's structures and spins, in units of e. They are usually much smaller than formal charges.", "by_the_cell's_charge": {"+1": {"guest": 0.77, "nearest_neighbours": [{"element": "O", "count": 6, "mean_charge": -1.18, "in_the_perfect_crystal": -1.16}]}, "0": {"guest": 0.76, "nearest_neighbours": [{"element": "O", "count": 6, "mean_charge": -1.19, "in_the_perfect_crystal": -1.16}]}}}, "second_code": {"method": "Our DFT code repeated the stable states in r²SCAN as single points on VASP's structures and spins, with its own PAW files and its own energies of the elements. It then searched each for a lower electronic state, with the spin free and the atoms held. The structures, the band edges, any change in a larger supercell and any hydrogen-like estimate are taken from the first calculation, so those aren't checked.", "levels_above_valence_band": {"(+1/0)": {"VASP_eV": 4.71, "dft_eV": 4.71, "difference_as_percent_of_the_gap": 0.2}}, "formation_energy_from_the_elements_in_mid_gap": {"VASP_eV": 0.07, "dft_eV": 0.01}, "search_by_charge": {"+1": "It found no state more than 0.05 eV lower.", "0": "It found no state more than 0.05 eV lower."}}}, "HSE06": {"method": {"name": "HSE06 supercell at one k-point, with the atoms relaxed from where r²SCAN left them after a search in PBEsol, and corrected for its size, with r²SCAN's changes of energy in a larger supercell of 168 atoms", "program": "Our DFT code, after the semilocal runs in VASP 6.6.1, with our own scripts for the search, the relaxations and the size correction", "known_error": "As it's run here, against 9 measured levels of interstitials (all in Si or Ge), this method was 0.13 eV off on average, or 12% of the gap (28% at worst), where guessing mid-gap is 26% off. Any that it didn't find in the gap (2) count as at its edge. That missed our pass mark, since it lacked over a fifth of the levels. It gave no value for 1 more. The tests of the method as it's run here weren't blind: the calculation, and our rules for which values count, were refined after results on those cases had been seen, though nothing was fitted to them."}, "values": {"host_band_gap_eV": 4.75, "stable_charges": [1, 0], "further_charges_may_be_stable": true, "transition_levels": [{"charges": "+1/0", "above_valence_band_eV": 4.56, "below_conduction_band_eV": 0.19, "doubt": "One of its states may have a widely spread carrier, so it is less sure"}]}}, "DD-RSH-CAM": {"method": {"name": "DD-RSH-CAM supercell at one k-point, with the atoms relaxed from where r²SCAN left them after a search in PBEsol, and corrected for its size, with r²SCAN's changes of energy in a larger supercell of 168 atoms", "program": "Our DFT code, after the semilocal runs in VASP 6.6.1, with our own scripts for the search, the relaxations and the size correction", "known_error": "As it's run here, against 9 measured levels of interstitials (all in Si or Ge), this method was 0.23 eV off on average, or 20% of the gap (54% at worst), and mostly too high, where guessing mid-gap is 26% off. Any that it didn't find in the gap (2) count as at its edge. That missed our pass mark, since it lacked over a fifth of the levels. It gave no value for 1 more. The tests of the method as it's run here weren't blind: the calculation, and our rules for which values count, were refined after results on those cases had been seen, though nothing was fitted to them."}, "values": {"stable_charges": null, "transition_levels": null}}}, "agreement": "The functionals r²SCAN and HSE06 agree that this defect can turn positive (a donor level), and that it is stable at a charge of +1 and 0. A level counts here however deep it is, and needn't dope the crystal. Further charges may be stable in HSE06. The defect has no settled list of charges in DD-RSH-CAM. The one level that can be compared is (+1/0): r²SCAN and HSE06 put it 99% and 96% of the way up their gaps, and differ by 3% of the gap. Levels that aren't settled in DD-RSH-CAM are left out of this comparison, and may differ more. These results aren't independent: the hybrids start from r²SCAN's structures and spins, or from each other's, and try no other charge, and r²SCAN takes HSE06's band edges.", "formation_energy_from_the_elements_in_mid_gap": {"about": "The guest comes from its element at 0 K, and any atom that it replaces returns to its own, so no compound limits their chemical potentials. The Fermi level is in the middle of HSE06's gap, and each method has its own lowest charge there. The elements have r²SCAN's structures and magnetic orders in each method, but for weak moments and moves worth under 0.05 eV, and any change that r²SCAN found in a larger supercell is added in each. Unless it's noted otherwise, the r²SCAN and rev-vdW-DF2 values are VASP's, shifted by our DFT code's difference from it on single points in r²SCAN. The HSE06 value comes from the same code and supercells as its levels, with no dispersion forces. The rev-vdW-DF2 value comes from single points in VASP on r²SCAN's structures and spins, at each charge within 0.5 eV of the lowest in r²SCAN. HSE06's and rev-vdW-DF2's formation energies haven't been checked against measurements.", "r²SCAN": {"program": "VASP, shifted towards our DFT code", "charge": 1, "energy_eV": 0.01}, "HSE06": {"program": "our DFT code", "charge": 1, "energy_eV": 0.24, "by_charge_with_fermi_level_at_valence_band_top_eV": {"+1": -2.13, "0": 2.43}}, "rev-vdW-DF2": {"program": "VASP, shifted towards our DFT code", "charge": 1, "energy_eV": 0.03}, "agreement": {"on_the_sign": "too near zero to tell", "spread_eV": 0.23}}, "explaining_quantities": {"about": "These are for the first supercell, and the charges that came out stable, except those whose energy is only an estimate. Each functional relaxes from the last one's structure, and stops once it's predicted to gain under 8 meV more (16 in r²SCAN, after its first step), so distances may be a few hundredths of an Å off its own minimum, or still the last one's. One k-point can split bonds that should be equal, by as much as 6% for a soft centre in a narrow gap, and so a splitting of that size doesn't show a real distortion. A guest's move off its site may be false too. Orbitals are Kohn–Sham ones at the supercell's one k-point, which misses the band edges, and count from that functional's own valence-band top with no correction for the cell's charge, so they aren't transition levels. The nearest atoms needn't all be bonded.", "host_band_edges_on_r²SCAN's_structure_with_the_mean_potentials_aligned": {"r²SCAN": {"valence_band_top_eV": 0.0, "conduction_band_bottom_eV": 3.63}, "HSE06": {"valence_band_top_eV": -0.72, "conduction_band_bottom_eV": 4.02}}, "host_static_permittivity_in_r²SCAN_principal_values": [20.1, 29.1, 47.3], "r²SCAN": {"moments_and_shares": "within VASP's atomic spheres", "by_charge": {"+1": {"nearest_atoms_Å": {"O": [2.22, 2.25, 2.25, 2.63, 2.69, 2.71]}, "largest_move_of_a_host_atom_Å": 0.45, "the_cell's_moment_μB": 0, "highest_filled_orbital": {"eV": -0.02, "percent_on_the_guest": 1}, "lowest_empty_orbital": {"eV": 3.66, "percent_on_the_guest": 1}}, "0": {"nearest_atoms_Å": {"O": [2.23, 2.25, 2.25, 2.64, 2.67, 2.71, 2.78]}, "largest_move_of_a_host_atom_Å": 0.45, "the_cell's_moment_μB": 1, "moment_on_the_guest_μB": 0.01, "highest_filled_orbital": {"eV": 3.57, "percent_on_the_guest": 1}, "lowest_empty_orbital": {"eV": 3.72, "percent_on_the_guest": 1}}}}, "HSE06": {"moments_and_shares": "Hirshfeld's and Voronoi's, in our DFT code", "by_charge": {"+1": {"nearest_atoms_Å": {"O": [2.22, 2.25, 2.25, 2.64, 2.68, 2.71]}, "largest_move_of_a_host_atom_Å": 0.42, "the_cell's_moment_μB": 0, "highest_filled_orbital": {"eV": -0.08, "percent_on_the_guest": 1}, "lowest_empty_orbital": {"eV": 4.78, "percent_on_the_guest": 1}}, "0": {"nearest_atoms_Å": {"O": [2.23, 2.25, 2.25, 2.64, 2.67, 2.71, 2.78]}, "largest_move_of_a_host_atom_Å": 0.41, "the_cell's_moment_μB": 1, "moment_on_the_guest_μB": 0.01, "highest_filled_orbital": {"eV": 4.39, "percent_on_the_guest": 1}, "lowest_empty_orbital": {"eV": 4.84, "percent_on_the_guest": 1}}, "-1": {"is_settled": false, "nearest_atoms_Å": {"O": [2.24, 2.25, 2.25, 2.64, 2.65, 2.71, 2.76]}, "largest_move_of_a_host_atom_Å": 0.41, "the_cell's_moment_μB": 0, "highest_filled_orbital": {"eV": 4.44, "percent_on_the_guest": 1}, "lowest_empty_orbital": {"eV": 4.87, "percent_on_the_guest": 1}}}}, "DD-RSH-CAM": {"moments_and_shares": "Hirshfeld's and Voronoi's, in our DFT code", "by_charge": {"+1": {"is_settled": false, "nearest_atoms_Å": {"O": [2.23, 2.25, 2.25, 2.63, 2.67, 2.71, 2.77]}, "largest_move_of_a_host_atom_Å": 0.38, "the_cell's_moment_μB": 0, "highest_filled_orbital": {"eV": -0.07, "percent_on_the_guest": 1}, "lowest_empty_orbital": {"eV": 5.7, "percent_on_the_guest": 1}}, "0": {"is_settled": false, "nearest_atoms_Å": {"O": [2.23, 2.25, 2.25, 2.63, 2.66, 2.71, 2.77]}, "largest_move_of_a_host_atom_Å": 0.38, "the_cell's_moment_μB": 1, "moment_on_the_guest_μB": 0.01, "highest_filled_orbital": {"eV": 4.81, "percent_on_the_guest": 1}, "lowest_empty_orbital": {"eV": 5.74, "percent_on_the_guest": 0}}, "-1": {"is_settled": false, "nearest_atoms_Å": {"O": [2.24, 2.25, 2.25, 2.64, 2.64, 2.71, 2.76]}, "largest_move_of_a_host_atom_Å": 0.38, "the_cell's_moment_μB": 0, "highest_filled_orbital": {"eV": 4.86, "percent_on_the_guest": 1}, "lowest_empty_orbital": {"eV": 5.75, "percent_on_the_guest": 0}}}}}, "structure": {"host": {"relaxed_in": "r²SCAN", "relaxed_by": "our DFT code", "cell": {"a": 12.823, "b": 4.867, "c": 5.535, "beta": 103.8}, "sites": [["Ta", "8f", 0.1403, 0.2463, 0.2657], ["O", "4e", 0, 0.1033, 0.25], ["O", "8f", 0.1103, 0.4453, 0.9752], ["O", "8f", 0.2049, 0.0705, 0.6276]], "starting_structure": "a calculated one from the Open Quantum Materials Database"}, "defect_in_r²SCAN": {"supercell_vectors_Å": [[6.411, -7.301, 0.028], [-7.755, -2.434, 5.341], [-5.068, -7.301, -5.397]], "the_16_nearest_atoms_from_the_guest_by_charge_Å": {"+1": [["O", 0.06, 2.22, -0.1], ["O", -1.29, -1.09, -1.5], ["O", 1.38, -1.05, 1.44], ["O", -1.77, -1.42, 1.34], ["O", 1.82, -1.38, -1.41], ["O", -0.57, 0.71, 2.55], ["O", 0.65, 0.72, -2.62], ["O", -2.69, 0.94, 0.57], ["O", 0.04, -3.01, -0.02], ["O", 2.79, 0.95, -0.66], ["Ta", 1.87, -2.45, 0.1], ["Ta", -1.81, -2.5, -0.17], ["Ta", 1.23, 0.1, 2.89], ["Ta", -1.14, 0.08, -2.94], ["Ta", -1.79, 2.61, -0.12], ["Ta", 1.92, 2.62, 0.06]], "0": [["O", 0.05, 2.22, -0.09], ["O", -1.3, -1.08, -1.49], ["O", 1.37, -1.04, 1.45], ["O", -1.78, -1.41, 1.35], ["O", 1.82, -1.37, -1.39], ["O", -0.58, 0.72, 2.55], ["O", 0.63, 0.74, -2.61], ["O", -2.71, 0.95, 0.59], ["O", 0.02, -2.98, -0.01], ["O", 2.79, 0.96, -0.65], ["Ta", 1.86, -2.44, 0.13], ["Ta", -1.82, -2.48, -0.17], ["Ta", 1.21, 0.12, 2.9], ["Ta", -1.15, 0.09, -2.93], ["Ta", -1.8, 2.62, -0.11], ["Ta", 1.91, 2.62, 0.08]]}}}, "notes": {"on all the methods": ["Charges from +1 to −1 were calculated, in a supercell of 70 atoms whose images lie 9.7 Å apart. There, at one mean-value k-point, away from Γ, VASP relaxed 31 defect structures with PBEsol, and then, with r²SCAN, the best at each charge that the defect held. A relaxation stops, often at its first step in the second functional, once it is predicted to gain under 4 meV more in the first or 8 meV in the second (16 after its first step), and that gain is counted. One that runs out of steps may have up to 50 meV left. The size correction (after Kumagai and Oba) uses a static permittivity of 20 to 47 by axis. Of the structures in PBEsol, 12 began from random places, at charges of +1, 0 and −1. Where PBEsol left other forms near the best there, the lowest few were relaxed in r²SCAN too. That stage found no clearly lower state that is counted.", "Only its likeliest places and some random ones were calculated, so a lower one may have been missed.", "A guest that takes a host atom's site, and leaves that atom between the others, can count as this defect too, but the search often misses such forms. The values aren't compared with those of the two as separate defects, which may cost less.", "Every value leaves out spin–orbit coupling, which in r²SCAN narrows the host's gap by 0.03 eV (1%).", "The host was relaxed with its symmetry kept. On a coarser k-mesh that both codes took, VASP's gap with the supercell's PAW files differs from our DFT code's in HSE06 by −0.093 eV (−2.0%), and in DD-RSH-CAM by −0.162 eV (−2.9%). The conduction-band bottom is set by our DFT code's gap, so depths below it from VASP's cells would change by as much against VASP's own.", "DD-RSH-CAM's share of exact exchange comes from the electronic permittivity in r²SCAN, and wasn't made self-consistent. Fitted to the screening in the random-phase approximation on r²SCAN's bands, its inverse range is 1.43 Å⁻¹.", "The search can still miss a lower structure. In 91 settled defects of a random sample, twelve further random starting structures at each charge that they held lowered the least energy at some Fermi level by over 0.1 eV in 11, in r²SCAN's first supercell. The median of those falls was 0.4 eV (17% of the gap), and the largest 1.9 eV. Counting unstable charges too, 27 of 424 states fell by over 0.1 eV. This record's values include no such further random structures.", "To scale any error here, 0.1 eV is 2.1% of this crystal's gap in HSE06. The tests and other runs of ours that the methods' notes cite mostly used earlier builds of the programs."], "on r²SCAN": ["Aligned by the mean electrostatic potential, HSE06's valence-band top lies 0.72 eV below r²SCAN's, and its conduction-band bottom 0.39 eV above r²SCAN's, whose gap is 3.63 eV with the supercell's settings. Unless it is said below, a deep level stays put while those edges move, so its depth changes by that edge's shift.", "With r²SCAN, VASP also relaxed the states that are stable or nearly so in a larger supercell, of 168 atoms whose images lie 12.8 Å apart, and corrected them likewise. That changed their energies by −0.17 eV at +1, −0.15 eV at 0 and −0.11 eV at −1. The results include those changes, while the structures are the first cell's. Any other charge takes the change of the nearest one that was repeated. Counting from the valence-band top, the first cell alone gave (+1/0) at 4.69 eV. A still larger cell might move the formation energy by up to as much again, either way.", "At a charge of 0 the electron has a wide orbital made of the band's own states, so that electron's energy is counted from the conduction-band bottom, and moves with it from r²SCAN to HSE06.", "At a charge of +1, it has 6 O at 2.22 to 2.71 Å. At a charge of 0, with one unpaired electron, it has 6 O at 2.23 to 2.71 Å.", "From its element at 0 K, whatever else that would form, it costs 2.10 eV less.", "With the Fermi level at the valence-band top, the formation energy is 9.30 eV at a charge of −1. By these runs that charge is never stable, and in a larger cell the defect may not keep it.", "O₂ is taken as no richer than at 1000 K and 1 bar, and all else is at 0 K. With the Fermi level less than 0.26 eV above the valence-band top its energy is below zero, so it would form until it had pushed the Fermi level back.", "The level (+1/0) is probably shallow, since nearly all of its depth is the correction for the cell's size. In such a compound of Ta, HSE06's gap may be too wide as well as too narrow, and the levels' depths err with it. The edges' error also passes into the formation energies of charged states, and of those with a shallow or localised carrier.", "The chemical potentials rest on energies at 0 K in r²SCAN, by our DFT code, of the elements, the host and any competing phases, each relaxed within its symmetry and searched for lower magnetic states in small cells. Those phases were picked from lists of known and predicted crystals by earlier calculations and learned potentials' estimates, so one may have been missed. Unmeasured cells that seem to be only the host with a little of the guest weren't counted.", "The potentials depend on a compound of which our lists have no measured structure. If it isn't really so stable, the defect would usually cost less.", "Between the charges +1 and 0 this K's Bader charge changes by only 0.01 e, so the carriers that make that difference probably lie mostly on the host's atoms.", "Only the nearest neighbours are listed, so longer bonds may be left out."], "on HSE06": ["Our DFT code then relaxed the perfect cell and three of the defect's structures in HSE06, on the same lattice. The perfect cell's atoms moved by up to 0.04 Å, which gained 0.10 eV, and the defect's structures were given the same moves beforehand. The valence-band top and the gap of 4.75 eV are HSE06's by our DFT code for the crystal's own cell, whose atoms were relaxed likewise, but on a k-mesh and with its symmetry kept. That widened the gap by 0.01 eV.", "A carrier is widely spread in the hybrid. Such an electron's level is less sure. The levels beside a charge of −1 aren't settled.", "A charge of −1 isn't counted, since its last carriers are probably the band's own, which only so small a cell holds near the defect.", "At each structure's end our DFT code searched for a lower electronic state, with the net spin free. The atoms were held in that search, so it can miss a state that is lower only once they have moved. For the states that count it found none more than 0.03 eV lower.", "With r²SCAN, VASP also relaxed the states that are stable or nearly so in a larger supercell, of 168 atoms whose images lie 12.8 Å apart, and corrected them likewise. That changed their energies by −0.17 eV at +1, −0.15 eV at 0 and −0.11 eV at −1. HSE06 wasn't run in that cell, and its energies at those charges are given the same changes. Any other charge takes the change of the nearest one that was repeated.", "As the Fermi level rises through the gap, the defect's charge seems to go from +1 to 0, then −1. (+1/0) lies 4.56 eV above the valence-band top and 0.19 eV below the conduction-band bottom. (0/−1) isn't settled, and came out 4.72 eV above the valence-band top and 0.03 eV below the conduction-band bottom.", "Counting from the valence-band top, the study from r²SCAN's energies, in HSE06's gap of 4.74 eV on r²SCAN's structure, has (+1/0) at 4.70 eV.", "At a charge of +1, it has 6 O at 2.22 to 2.71 Å. At a charge of 0, with one unpaired electron, it has 6 O at 2.23 to 2.71 Å. At a charge of −1, it has 6 O at 2.24 to 2.71 Å.", "The defect's own relaxation in HSE06 gained 0.02 eV at +1, 0.02 eV at 0 and 0.02 eV at −1. At a charge of 0 and −1 a carrier has a wide orbital, which in so small a cell gains up to 0.16 eV too much by exchange with itself, so it may be bound that much less.", "The following capture's numbers are only for information, and aren't settled, since a carrier has a wide orbital, which so small a cell confines. At a charge of 0 the defect can capture a hole from the valence-band top, which frees 4.56 eV. The atoms then move, by 0.7 amu^½ Å in mass-weighted distance, and give 0.32 eV to phonons, so the emission peaks at 4.25 eV. Of that relaxation, 0.27 eV is the correction for the cell's size, mostly for the ions' polarisation beyond it. The motion and its forces are only those within the cell. They relax too little within the cell for the phonons' energy to be told from noise, but by a classical estimate the band is 0.30 eV wide at half its height at 300 K. As it came, that energy is 72 meV, for a Huang–Rhys factor of 4.4, which is only for information. The two states' parabolas cross 14.2 eV up, which is the classical barrier to capture without light. Any error in HSE06's gap passes into these energies.", "At a charge of −1 the defect has more electrons than its kind usually holds. The extra electrons may be trapped on the host's atoms beside it, and no run shows whether they would be lower if trapped far away.", "In such a compound of Ta, HSE06's gap may be too wide as well as too narrow, and the levels' depths err with it.", "Only the nearest neighbours are listed, so longer bonds may be left out."], "on DD-RSH-CAM": ["Our DFT code then relaxed the perfect cell and three of the defect's structures in DD-RSH-CAM, on the same lattice. The perfect cell's atoms moved by up to 0.07 Å, which gained 0.39 eV, and the defect's structures were given the same moves beforehand. The valence-band top and the gap of 5.64 eV are DD-RSH-CAM's by our DFT code for the crystal's own cell, whose atoms were relaxed likewise, but on a k-mesh and with its symmetry kept. That widened the gap by 0.02 eV. DD-RSH-CAM's share of exact exchange falls from 100% at short range to 19% at long range, which is the inverse of the crystal's electronic permittivity, and is half way between at 0.3 Å. Where a band edge is made of d levels whose shell isn't full, DD-RSH-CAM's gap can be far too wide: by 1 to 3 eV in the monoxides from MnO to NiO (Liu et al., 2020, J. Phys.: Condens. Matter 32, 015502). In our tests it is 0.7 eV too wide in TiO₂, whose shell is empty, and in LiCoO₂, whose cobalt has no moment, it is 6.5 eV where HSE06 gives 4.2.", "At each structure's end our DFT code searched for a lower electronic state, with the net spin free. The atoms were held in that search, so it can miss a state that is lower only once they have moved. For the states that count it found none more than 0.03 eV lower.", "With r²SCAN, VASP also relaxed the states that are stable or nearly so in a larger supercell, of 168 atoms whose images lie 12.8 Å apart, and corrected them likewise. That changed their energies by −0.17 eV at +1, −0.15 eV at 0 and −0.11 eV at −1. DD-RSH-CAM wasn't run in that cell, and its energies at those charges are given the same changes. Any other charge takes the change of the nearest one that was repeated.", "Its levels in DD-RSH-CAM aren't settled, since at a charge of 0 and −1 a carrier has a wide orbital, which in so small a cell gains up to 0.4 eV too much by exchange with itself.", "Counting from the valence-band top, the study from r²SCAN's energies, in HSE06's gap of 4.7 eV, has (+1/0) at 4.70 eV. That puts (+1/0) 0.04 eV below HSE06's conduction-band bottom.", "These further numbers aren't settled. By DD-RSH-CAM's own states, at +1, 0 and −1, (+1/0) lies 0.41 eV below the conduction-band bottom, and (0/−1) lies 0.27 eV below the conduction-band bottom. The energy of so spread an electron depends on the cell. At its one k-point, the perfect crystal's lowest empty level lies 0.14 eV above the conduction-band bottom, and the electron gains up to 0.37 eV by exchange with itself."]}, "run_times": ["HSE06 single point, with a search for lower states, in our DFT code, 2 runs (70 to 71 atoms): 223 to 444 s each on 8 vCPUs (AMD EPYC, Intel Xeon).", "HSE06 relaxation, with a search for lower states, in our DFT code (70 atoms): 16 s on one H200.", "HSE06 band edges of the host in our DFT code (14 atoms): 24 s on 16 vCPUs (AMD EPYC).", "HSE06 relaxation of the host's own cell in our DFT code (14 atoms): 191 s on 8 vCPUs (Intel Xeon).", "HSE06 band edges of the host in our DFT code (14 atoms): 157 s on 8 vCPUs (Intel Xeon).", "HSE06 relaxation, with a search for lower states, in our DFT code, 3 runs (71 atoms): 498 to 6,431 s each on 8 vCPUs (AMD EPYC, Intel Xeon).", "DD-RSH-CAM single point, with a search for lower states, in our DFT code (70 atoms): 620 s on 8 vCPUs (AMD EPYC).", "DD-RSH-CAM relaxation, with a search for lower states, in our DFT code, 4 runs (70 to 71 atoms): 625 to 6,961 s each on 8 vCPUs (AMD EPYC, Intel Xeon).", "DD-RSH-CAM band edges of the host in our DFT code (14 atoms): 86 s on 16 vCPUs (AMD EPYC).", "DD-RSH-CAM relaxation of the host's own cell in our DFT code (14 atoms): 487 s on 8 vCPUs (Intel Xeon).", "DD-RSH-CAM band edges of the host in our DFT code (14 atoms): 159 s on 8 vCPUs (AMD EPYC).", "HSE06 single point of a reference in our DFT code (1 atoms): 16 s on 8 vCPUs (AMD EPYC).", "r²SCAN single point, with a search for lower states, in our DFT code, 3 runs (70 to 71 atoms): 41 to 192 s each on 8 vCPUs (AMD EPYC, Intel Xeon).", "r²SCAN single point of a reference in our DFT code (1 atoms): 4 s on 8 vCPUs (AMD EPYC)."]}